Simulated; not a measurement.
{"formula": "Cu4ScSe4", "space_group": "I-42m", "property": "orbital make-up of the electronic states", "method": {"name": "r²SCAN, with Löwdin's projections of the states", "program": "our DFT code", "known_error": "In our tests on 61 crystals, our DFT code and VASP agreed within 0.05 eV on a centre and 1 point on a share nine times in ten, but another choice of orbitals often changes a share by 10 to 60% of itself, and typically moves a centre by 0.1 eV, or by 0.3 for an early metal's d and 0.7 for a metal's p."}, "notes": ["Our DFT code projects the states on free atoms' orbitals, made orthogonal by Löwdin's method, and our own script averages over energy, so counts and shares are approximate.", "A shell's centre is the mean energy of the middle 80% of its filled states, over all its element's atoms, and its marks are the means around their 10% and 90% points. Its count includes its share of the bonds, so a formally empty shell has one too.", "Energies are from the Fermi level, and states are counted down to −12 eV, or −17 for Sc 3d and Se 4p. A shell may have gaps between its marks, so its centre is a mean and needn't be a level. Weight in a distant band can pull a mark far out, and the centre too.", "Densities of states are of both spins, and are converged to about 5%, except beside narrow peaks and in dips. Those at the Fermi level are averaged over about 0.1 eV, so beside a steep edge they take in its tail.", "The rest of the states lies in shells that aren't named, such as most elements' outer s, or in no orbital, as between the atoms. Most metals' empty p shells aren't projected on, so their neighbours' counts and shares take in part of that weight.", "The d shell of Sc is wide enough to take in part of the neighbours' states, so its weight in the filled states and at the Fermi level can be too high.", "These states are calculated without spin–orbit coupling, which would split Se 4p."], "values": {"filled_shells": {"Cu 3d": {"electrons_per_atom": 9.7, "centre_eV": -2.06, "lower_mark_eV": -3.6, "upper_mark_eV": -0.9}, "Sc 3d": {"electrons_per_atom": 2.0, "centre_eV": -2.64, "lower_mark_eV": null, "upper_mark_eV": -0.5}, "Se 4p": {"electrons_per_atom": 4.8, "centre_eV": -3.28, "lower_mark_eV": -5.0, "upper_mark_eV": -0.6}}, "states_at_the_fermi_level_per_eV_per_atom": 0.54, "mean_states_per_eV_per_atom_in_ranges_from_the_fermi_level": {"−1.5 to 0 eV": 1.13, "−0.3 to 0 eV": 0.74, "0 to 0.3 eV": 0.35, "0 to 1.5 eV": 0.074}, "shares_at_the_fermi_level_percent": {"Se 4p": 46, "Cu 3d": 42, "Sc 3d": 8, "the rest": 4}, "states_at_the_fermi_level_per_eV_per_atom_of_its_element": {"Cu 3d": 0.52, "Sc 3d": 0.39, "Se 4p": 0.56}}, "structure": {"cell": {"a": 5.667, "c": 11.398}, "sites": [["Cu", "4c", 0, 0.5, 0], ["Cu", "4e", 0, 0, 0.2459], ["Sc", "2a", 0, 0, 0], ["Se", "8i", 0.2418, 0.2418, 0.3718]], "relaxed_in": "r²SCAN", "starting_structure": "a calculated one from the Alexandria database"}, "ground_state": {"method": "r²SCAN", "program": "our DFT code", "energy_above_hull_meV_per_atom": 85, "magnetic_order": "none"}, "notes_on_the_results": {"notes": ["Part of Sc 3d lies far down, among the s bands, which pull its lower mark down to −7.9 eV, so that isn't given as a value.", "Within 1.5 eV of the Fermi level the density of states, per eV and atom and averaged over about 0.1 eV, is highest (1.55) at −1.25 eV. It stays above half of that from −2.43 to −0.53 eV, which reaches beyond those 1.5 eV. Within 1.5 eV of the Fermi level it is lowest (0.000) at +1.20 eV."]}, "run_times": {"this_property": ["Our DFT code, r²SCAN single point with density of states (9 atoms, 7×7×7 k-mesh, 13×13×13 k-mesh for the density of states): 53 s on 16 vCPUs (Intel Xeon)."]}}